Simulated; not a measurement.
{"formula": "YMg7Ni5", "space_group": "Imm2", "property": "plasma frequency and Fermi velocity", "method": {"name": "r²SCAN", "program": "The DFT code and BoltzTraP2 26.3.1", "known_error": "In our tests on 28 metals, its plasma frequencies missed the measured ones by 13% in the median and were mostly too high, most of all in the magnets Fe and FeSn, at 1.7 and 2.6 times the measured."}, "notes": ["BoltzTraP2 interpolated the bands from 1220 irreducible k-points. The sums over the Fermi surface are at 300 K, without spin–orbit coupling. The plasma frequency is Drude's, unscreened. All electrons are taken to have one mean free path λ, which isn't calculated. Correlations that make electrons heavier are left out."], "values": {"plasma_frequency_eV": 3.6, "rms_fermi_velocity_1e5_m_per_s": 4.06, "resistivity_times_mean_free_path_1e-16_ohm_m2": 16.6, "lowest_plasma_frequency_eV": 2.85, "highest_plasma_frequency_eV": 4.25, "resistivity_times_mean_free_path_along_best_axis_1e-16_ohm_m2": 12.9, "resistivity_times_mean_free_path_along_worst_axis_1e-16_ohm_m2": 24.3}, "structure": {"cell": {"a": 5.269, "b": 8.972, "c": 9.057}, "sites": [["Y", "2a", 0, 0, 0], ["Mg", "2a", 0, 0, 0.3137], ["Mg", "2a", 0, 0, 0.6402], ["Mg", "2b", 0, 0.5, 0.2158], ["Mg", "4d", 0, 0.2966, 0.4524], ["Mg", "4d", 0, 0.3382, 0.9272], ["Ni", "2b", 0, 0.5, 0.6718], ["Ni", "8e", 0.241, 0.2376, 0.1895]], "relaxed_in": "r²SCAN", "starting_structure": "a calculated one from the Alexandria database"}, "ground_state": {"method": "r²SCAN", "program": "dft", "energy_above_hull_meV_per_atom": 78, "magnetic_order": "none"}, "notes_on_the_results": {"notes": ["The plasma frequency is 4.25 eV along c, 3.56 along b and 2.85 along a, with a root mean square of 3.60. On their own k-mesh, these sums have 0.49 states per eV and atom at the Fermi level.", "The resistivity times λ is 12.9 × 10⁻¹⁶ Ω m² along c, 16.0 along b and 24.3 along a, with a harmonic mean of 16.6."]}, "run_times": {"this_property": ["r²SCAN single point with band energies, 8 runs (13 atoms, 256 k-points): from 14 s (bands at 200 k-points) to 54 s (bands at 320 k-points) on 16 vCPUs, summing to 4.8 min.", "BoltzTraP2, band interpolation and Boltzmann transport, 4 runs (13 atoms, 8 bands): from 3 s (71 irreducible k-points) to 9 s (1,220 irreducible k-points) on 4 vCPUs (AMD EPYC), summing to 20 s.", "Together these used 78 vCPU-minutes."]}}